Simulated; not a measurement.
{"formula": "Ti2Cr", "space_group": "I4/mmm", "property": "plasma frequency and Fermi velocity", "method": {"name": "r²SCAN", "program": "The DFT code and BoltzTraP2 26.3.1", "known_error": "In our tests on 28 metals, its plasma frequencies missed the measured ones by 13% in the median and were mostly too high, most of all in the magnets Fe and FeSn, at 1.7 and 2.6 times the measured."}, "notes": ["BoltzTraP2 interpolated the bands from 360 irreducible k-points. The sums over the Fermi surface are at 300 K, without spin–orbit coupling, averaged over magnetic domains. The plasma frequency is Drude's, unscreened. All electrons are taken to have one mean free path λ, which isn't calculated. Correlations that make electrons heavier are left out.", "These are the figures of the magnetic order that is given, and can change much with that order.", "The remaining notes are on the crystal's structure and ground state.", "r²SCAN puts the magnetic metals Cr, Fe and Co too low in energy beside many of their compounds, so one that has been made can seem unstable, most of all where that element is among its competing phases.", "r²SCAN can give a metal moments that are too large, or that the real one lacks, and can choose the wrong order.", "r²SCAN's large moments on Cr made several metals' volumes over 5% too large in our tests."], "caution": "The crystal's structure or ground state is in some doubt; see the notes after the results.", "values": {"plasma_frequency_eV": 2.94, "rms_fermi_velocity_1e5_m_per_s": 3.16, "resistivity_times_mean_free_path_1e-16_ohm_m2": 18.6, "lowest_plasma_frequency_eV": 2.47, "highest_plasma_frequency_eV": 3.16, "resistivity_times_mean_free_path_along_best_axis_1e-16_ohm_m2": 16.3, "resistivity_times_mean_free_path_along_worst_axis_1e-16_ohm_m2": 25.8}, "structure": {"cell": {"a": 3.16, "c": 9.866}, "sites": [["Ti", "4e", 0, 0, 0.3339], ["Cr", "2a", 0, 0, 0]], "relaxed_in": "r²SCAN", "starting_structure": "a calculated one from the Open Quantum Materials Database"}, "ground_state": {"method": "r²SCAN", "program": "dft", "energy_above_hull_meV_per_atom": 64, "magnetic_order": "antiferromagnetic"}, "notes_on_the_results": {"notes": ["The plasma frequency is 3.16 eV in the ab plane and 2.47 along c, with a root mean square of 2.94. On their own k-mesh, these sums have 0.55 states per eV and atom at the Fermi level.", "The resistivity times λ is 16.3 × 10⁻¹⁶ Ω m² in the ab plane and 25.8 along c, with a harmonic mean of 18.6.", "The remaining notes are on the crystal's structure and ground state.", "In its magnetic order, a distortion strains the crystal by up to 0.9%, which is averaged out in the structure that is given."]}, "run_times": {"this_property": ["r²SCAN single point with band energies, 3 runs (6 atoms, 900 k-points, spin-polarised): from 18 s (bands at 360 k-points) to 34 s (bands at 320 k-points) on 16 vCPUs (Intel Xeon), summing to 71 s.", "BoltzTraP2, band interpolation and Boltzmann transport, 2 runs (6 atoms, 14 bands): 5 s (144 irreducible k-points) and 6 s (360 irreducible k-points) on 4 vCPUs (Intel Xeon).", "Together these used 20 vCPU-minutes."]}}